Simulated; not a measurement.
{"fragment": "SiH4", "formula": "SiH4", "covered_by": "I*, 8 in the cell, or 6.5 a nm²", "face": "tetragonal MoSi₂(112)", "about": "Part of a network of reactions for the thermal atomic layer deposition of MoSi2 on itself. The slab was cut from the crystal at rev-vdW-DF2's lattice (a = 3.215, c = 7.867 Å), and is 8.3 Å thick, with its lowest 57% of atoms held and Si outermost. In rev-vdW-DF2 it had the lowest surface energy of 19 endings of 9 low-index faces that aren't polar, each in its smallest cell, at chemical potentials midway between those of the film's equilibria with its two neighbouring solids. In rev-vdW-DF2's tests of this slab with Cl, CO and an adatom, a finer k-mesh than the energies' moved an energy of adsorption by up to 0.02 eV (1.8%), a wider cell (where the site was the same) by 0.03 eV (2.3%), and more held layers by 0.09 eV (7.4%), where the percentages are of those energies' mean size. Its outer atoms shift off their symmetric places, in patterns that lie within 0.02 eV a cell of one another. The film is taken to be this form of the crystal, though it may grow in another, or be amorphous.", "method": "Plane-wave PAW DFT in our DFT code. rev-vdW-DF2 made the structures and vibrations, from starts that learned potentials proposed, and r²SCAN+rVV10, optB88-vdW and RPBE are single points on those structures. optB88-vdW is close kin to rev-vdW-DF2, so their agreement shows little. RPBE has no dispersion, so it binds large fragments too weakly, to the slab and to each other. A star marks what is adsorbed. Energies are electronic, with no zero-point energy unless they say so. PET-MAD ran with D3 dispersion. The slab is Mo24Si60, with its lowest 48 atoms held, in a cell of 1.24 nm² by 27.5 Å, with a dipole correction. Its k-mesh is 2×2 shifted for structures and 3×3 for energies, which are extrapolated from a Gaussian smearing of 0.2 eV. Each energy had a search for lower electronic states. rev-vdW-DF2's also tested for a magnet, and the other methods have spin only where it found one. In a bond or a structure the slab's atoms are marked (s) and the layer's (l), and z is from the slab's highest atom under the layer alone. Atoms count as bonded within 1.22 times the sum of their covalent radii plus 0.1 Å, and hollows of different stacking aren't told apart. Wavenumbers are with the slab held still, so by the reduced mass the stretch of a bond to one of its atoms is too low, by up to about half where that atom is much the lighter. The layer is held still too, so the stretch of a heavy atom's bond to one of its light atoms can be several times too low. The layer's copies are spectators, and whatever the equation names is added to them. Every structure has that same count, which stay whole on the slab but are arranged anew, and its energy is taken against the layer alone, as its own search arranged it, which needn't be the lowest way. What is added can squeeze the spectators into the rest of a small cell, which can cost more than on a wide face at this coverage. Only a metal atom that is added, bare or in a complex, may bond to spectators, and not if one of its ligands is their like. Any other bond to one counts as another species, and so as another step. Whether such a layer would form, or last at a process's temperature, isn't tested here.", "the_layer_alone_in_rev-vdW-DF2": {"copies_by_their_bonds": {"I to 1 Si": 6, "I to 1 Mo and 1 Si": 2}, "it_rebuilds_the_face": "It moves atoms of the slab by up to about 0.9 Å."}, "known_errors": ["Against 9 binding energies of H, O and small molecules on Ru, Rh and Ir, derived from measurements, the mean absolute error was 0.33 eV (29% of the mean size) in rev-vdW-DF2, 0.49 (43%) in r²SCAN+rVV10, 0.33 (29%) in optB88-vdW and 0.29 (25%) in RPBE. In rev-vdW-DF2, all of them were too strong. RPBE's error is mostly that of NH₃ and two alkanes, which it binds too weakly or not at all. In rev-vdW-DF2, 7 differences between them of over 0.2 eV (0.61 on average) were 25% off, and 100% had the right sign. So rev-vdW-DF2 missed our pass mark (0.2 eV and 25%, with differences under 50% off and 85% right in sign). Trends between faces are barely tested. No measured case had a halogen, a precursor or a large ligand, or was on Mo or a compound.", "That check is of clean faces. Among spectators only two values were checked, water's binding among O on Ru and CO's barrier to burning among O on Rh (with 0.44 of a layer, against the measured 0.5), and the mean absolute error was 0.18 eV (20% of the mean size) in rev-vdW-DF2, 0.33 (37%) in r²SCAN+rVV10, 0.18 (21%) in optB88-vdW and 0.27 (30%) in RPBE. These are too few for a pass.", "A lower arrangement may exist. A fragment that is no step's reactant has seldom had such a start.", "Of 161 random states and tops on covered faces, a search twice as long from another seed found one lower by over 0.1 eV for 29 (18%), by 1.12 eV at most, and only a higher one for 25. It found one for 1 of the 2 that had none.", "In 14 random cases with no spin in the narrower cells, VASP's r²SCAN+rVV10 gave the saddles' heights over their two ends within 0.008 eV of this program's on average (1.0% of their mean size), and 0.04 eV at worst."], "search": "The learned potential PET-MAD relaxed 112 starts, and then 96 changes to the lowest. The starts brought the free molecule down onto the layer or into a hole in it, or took its poses from the clean face, so a lower form may lie behind a barrier. Some were set aside, as one of the slab's atoms left its site (1 start). Another learned potential relaxed the lowest again. DFT relaxed 5 of the proposed structures.", "reaction": "SiH4(g) → SiH4*", "its_energy_eV": {"covered": {"rev-vdW-DF2": -0.29, "r²SCAN+rVV10": -0.28, "optB88-vdW": -0.37, "RPBE": 0.34, "range": "0.71 eV, 222% of their mean size (0.09 eV without RPBE)", "signs": "differ, but only by RPBE's"}, "clean": {"rev-vdW-DF2": -0.23, "r²SCAN+rVV10": -0.22, "optB88-vdW": -0.28, "RPBE": 0.1}}, "rise_from_the_clean_face_eV": {"rev-vdW-DF2": -0.06, "r²SCAN+rVV10": -0.05, "optB88-vdW": -0.09, "RPBE": 0.24, "range": "0.33 eV, 300% of their mean size (0.04 eV without RPBE)", "signs": "differ, but only by RPBE's"}, "in_rev-vdW-DF2": {"bonded": "it lies clear of the slab", "bonded_on_the_clean_face": "no bond to the slab", "bonds_to_the_slab_Å": "none, and the nearest contact is 3.23 Å", "own_bonds_Å": {"Si1–H2": 1.49, "Si1–H3": 1.5, "Si1–H4": 1.49, "Si1–H5": 1.49}, "bader_charge_e": -0.04, "bader_charges_e": {"Si1": 2.61, "H2": -0.66, "H3": -0.66, "H4": -0.66, "H5": -0.66}, "work_function_eV": {"the_layer_alone": 5.12, "with_it": 5.06}, "wavenumbers_cm-1": "61 72 83 211 234 242 863 869 883 930 940 2133 2153 2168 2180", "to_the_nearest_spectators_Å": ["Si1–I(l) 3.86", "Si1–I(l) 3.89", "Si1–I(l) 3.97"], "structure_Å": "Si1 0.00 0.00 3.77; H2 -0.72 1.22 4.23; H3 0.13 0.02 2.28; H4 -0.77 -1.21 4.17; H5 1.35 -0.04 4.39; I(l) -3.61 0.25 2.44; I(l) 1.92 3.16 2.55; I(l) 2.08 -3.17 2.61"}, "notes_on_the_results": {"doubts": ["SiH4*, with the layer, moves an atom of the slab by about 1.15 Å, so it doesn't simply lie on the face as that was cut."]}, "run_times": ["a search for a fragment's layers with the learned potential PET-MAD (102 atoms): 2,400 s on 16 vCPUs (AMD EPYC).", "anneals by molecular dynamics, and relaxations with a learned potential, and not DFT (92 atoms): 99 s on one shared H100.", "relaxations with a learned potential, and not DFT, 2 runs (92 to 97 atoms): 1 to 2 s each on one shared H100.", "rev-vdW-DF2 relaxation of a slab in our DFT code, 10 runs (92 to 97 atoms): 67 to 469 s each on 16 vCPUs (AMD EPYC, Intel Xeon).", "rev-vdW-DF2 single point on a slab in our DFT code, with a search for lower electronic states, 4 runs (92 to 97 atoms): 23 to 401 s each on 16 vCPUs (AMD EPYC, Intel Xeon).", "a search for a fragment's poses with the learned potential PET-MAD (89 atoms): 135 s on 16 vCPUs (AMD EPYC).", "a search for a fragment's poses among spectators with the learned potential PET-MAD (97 atoms): 526 s on 16 vCPUs (Intel Xeon).", "r²SCAN+rVV10 single point on a slab in our DFT code, with a search for lower electronic states, 2 runs (92 to 97 atoms): 177 to 268 s each on 16 vCPUs (Intel Xeon).", "optB88-vdW single point on a slab in our DFT code, with a search for lower electronic states, 2 runs (92 to 97 atoms): 54 to 73 s each on 16 vCPUs (AMD EPYC, Intel Xeon).", "RPBE single point on a slab in our DFT code, with a search for lower electronic states, 2 runs (92 to 97 atoms): 35 to 49 s each on 16 vCPUs (AMD EPYC).", "rev-vdW-DF2 force constants of an adsorbate by finite differences in our DFT code (97 atoms): 352 s on 16 vCPUs (AMD EPYC)."]}